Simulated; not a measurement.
{"formula": "Y3CuGeSe7", "space_group": "P6_3", "property": "point defect", "of": {"defect": "Y on Ge's site"}, "method": {"name": "HSE06 supercell at one k-point, with the atoms held where r²SCAN left them after a search in PBEsol, and corrected for its size", "program": "VASP 6.6.1, with our DFT code for the band gap and the permittivities, and pydefect 0.10.1 for the correction", "known_error": "This sort of defect wasn't checked systematically, but donors' levels deeper than 0.1 eV were 0.3 eV from measured ones on average, and anion vacancies' 0.5 eV; it binds localised holes less deeply than our study in r²SCAN, by up to 2 eV in the widest gaps."}, "notes": ["Charges from +1 to −1 were calculated, in a supercell of 48 atoms whose images lie 10.3 Å apart. There, at one mean-value k-point, away from Γ, VASP relaxed eight defect structures with PBEsol, and then, with r²SCAN, the best at each charge that the defect held. A relaxation stops, often at its first step in the second functional, once it is predicted to gain under 4 meV more in the first or 8 meV in the second, and that gain is counted. One that runs out of steps may have up to 50 meV left. The size correction (after Kumagai and Oba) uses a static permittivity of 16.2 to 16.9 by axis.", "Only the nearest neighbours are listed, so longer bonds may be left out.", "The remaining notes are on the crystal's structure and ground state.", "r²SCAN puts Cu's and Ag's filled d levels too high, so such a compound's gap is typically 0.6 to 1.1 eV too narrow, and can close."], "caution": "Some of these results are doubtful; see the notes after them.", "values": {"host_band_gap_eV": 2.06, "stable_charges": [0, -1], "further_charges_may_be_stable": true, "transition_levels": [{"charges": "0/-1", "above_valence_band_eV": null, "below_conduction_band_eV": null}]}, "structure": {"cell": {"a": 10.267, "c": 6.18}, "sites": [["Y", "6c", 0.1406, 0.3573, 0], ["Cu", "2a", 0, 0, 0.4282], ["Ge", "2b", "1/3", "2/3", 0.5832], ["Se", "2b", "1/3", "2/3", 0.2038], ["Se", "6c", 0.0938, 0.5724, 0.7456], ["Se", "6c", 0.1064, 0.2615, 0.4491]], "relaxed_in": "r²SCAN", "starting_structure": "a calculated one from the Materials Project"}, "ground_state": {"method": "r²SCAN", "program": "our DFT code", "energy_above_hull_meV_per_atom": 9, "magnetic_order": "none"}, "notes_on_the_results": {"notes": ["VASP then ran HSE06 on two of the defect's structures and on the perfect cell, with the atoms held. Those are the states that were stable in r²SCAN or might become so, and the hybrid hasn't tested any other charge. The valence-band top is the perfect cell's highest level, moved by r²SCAN's step from its k-point to the true top, and the gap of 2.1 eV is HSE06's by our DFT code.", "A carrier is widely spread in the hybrid. In so small a cell its exchange with itself and the size correction then make its level too deep, so that isn't settled. In our tests such acceptors came out 0.15 to 0.35 eV deeper than measured.", "As the Fermi level rises through the gap, the defect's charge goes from 0 to −1. (0/−1) isn't settled, and came out 0.19 eV above the valence-band top and 1.87 eV below the conduction-band bottom. No positive state was found to be stable in the gap (but no starting structure put a second hole into the first one's distortion).", "Counting from the valence-band top, the study from r²SCAN's energies, in the same gap, has (0/−1) at 0.29 eV. That study's energy at a charge of 0 isn't plain r²SCAN's, whose self-interaction tends to spread a carrier. The trapped hole's energy is taken from its orbital, as calculated in the same structure without that carrier.", "At a charge of −1, it has 4 Se at 2.60 to 2.67 Å, where Ge had 4 Se at 2.36 Å. At a charge of 0, with one unpaired electron and 52% of the atoms' spin on one Cu and two Se, it has 4 Se at 2.60 to 2.68 Å, where Ge had 4 Se at 2.36 Å.", "At a charge of 0 a carrier has a wide orbital, which in so small a cell gains up to 0.12 eV too much by exchange with itself, so it may be bound that much less."]}, "run_times": {"this_property": ["Our DFT code, r²SCAN single point (24 atoms, 36 k-points): 33 s on 4 vCPUs (AMD EPYC).", "Our DFT code, HSE06 single point with band energies (24 atoms, 45 k-points, bands at 2 k-points): 3.8 min on 32 vCPUs (AMD EPYC).", "Our DFT code, r²SCAN single point with band energies (24 atoms, 45 k-points, bands at 4 k-points): 33 s on 4 vCPUs (AMD EPYC).", "Our DFT code, r²SCAN DFPT Γ-point phonons, permittivity and Born charges with their ground state (24 atoms, 45 k-points, further k-points of its own for the field's response): 3.3 min on 16 vCPUs (AMD EPYC).", "pydefect, finite-size charge corrections, 15 runs: 2 s each on 4 vCPUs, summing to 30 s.", "Its runs, timed or not, include those on the perfect crystal, and the semilocal search for the defect's structures."]}}